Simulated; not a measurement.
{"reaction": "[Ti(H₂O)₆]³⁺ + HPO₄²⁻ ⇌ [Ti(H₂PO₄)(OH)(H₂O)₄]⁺ + H₂O", "what": "Binding of HPO₄²⁻, to give Ti(III) with 1 × phosphate, at a net charge of +1", "ligand": {"name": "phosphate", "as_a_neutral_molecule": "H₃PO₄", "SMILES_without_its_movable_protons,_and_with_its_donors_numbered": "[O-:1]P([O-:2])([O-:3])=[O:4]"}, "about": "An equilibrium in water at 25 °C and infinite dilution, of the sort that decides what wet etches, cleans and polishes dissolve and keep in solution. A complex here has one central atom, and is given in its lowest form found, with whatever number of bound waters that has. Ions and ligands are crossed to fill series, so many of these species would really precipitate, polymerise or react further, or form too slowly to be seen, and none of that is considered.", "series": ["Binding of HPO₄²⁻, to give M(III) with 1 × phosphate, at a net charge of +1", "Binding of L, with a charge of −2, to give Ti(III) with 1 × L, at a net charge of +1", "Binding of HPO₄²⁻, to give Ti(III) with n × phosphate, at a net charge of +3 − 2n"], "method": {"solvent": "There are two models of the water, both inside a continuum. The fuller one gives each solute 12 explicit outer waters, beyond any that are bound to its centre. The other has no outer waters. The continuum has no hydrogen bonds, and hydrates small or highly charged ions too weakly, so without outer waters a reaction that neutralises charge is often too favourable by many powers of ten.", "structures": "The learned potential OrbMol-v2, with a cheap continuum and corrections from DFT, searched the number of bound waters, the donors, the protons' places, the shape and the conformation. The lowest forms were then relaxed in B3LYP-D4 by PySCF, in C-PCM water with SMD's radii, with def2-SVP on H to F, def2-TZVP on heavier atoms (less the main groups' f functions), and diffuse functions on N, chalcogens and halogens. They were ranked by their free energy in ωB97M-V, the main method, less 8 kJ/mol for each bound water, which is our estimate of its gain from outer waters. The lowest was given outer waters, as were any close second and any likely form with one or two more bound waters, which may last only among outer ones. The lowest of those was then taken, by that method and the potential's vibrations, or by DFT's own where those were in doubt. It's used in every method. The model with no outer waters uses the form from which that cluster was begun, which needn't be its own lowest. Except under its clusters, a species is described below as it is with no outer waters.", "outer_waters": "The learned potential searched about 250 arrangements of the outer waters on that form, and B3LYP-D4 relaxed the whole of the likeliest cluster in which the solute keeps its protons and ligands. Its vibrations are from one-sided differences of DFT's forces, less the potential's estimate of their anharmonic error. A solute X has the chemical potential of X(H₂O)₁₂, less that of (H₂O)₁₂ at a twelfth of the liquid's concentration. One minimum so stands for the liquid's many arrangements. Bound waters may come off as it relaxes, which leaves more than 12 outer ones, and those further ones are subtracted at water's own chemical potential. The solute's conformation isn't searched again among the waters, so it may keep an inner hydrogen bond that they would really open. A free ligand, or an ion with only water's ligands, usually has the mean of two or three independent searches. Any CCSD(T) value with outer waters is ωB97M-V's, plus what CCSD(T) changes in the reaction without them, in which each proton is for this counted as H₃O⁺ less H₂O. There is none if a species has another form among the waters.", "free_energies": "All methods share the terms for nuclear motion: a rigid rotor with B3LYP-D4's unscaled harmonic vibrations, from differences of its forces, with Grimme's free-rotor entropy for modes under about 100 cm⁻¹. Small imaginary wavenumbers, which waters' nearly free turns often give, count as real. The terms include the spin's multiplicity and the symmetry number, which for a complex and its clusters is that of its donors on the nearest ideal polyhedron, halved if it's chiral and its ligand isn't. A linear complex has the whole molecule's, if that is larger. Other forms, conformers and orbital degeneracy aren't counted. Solutes are at 1 mol/L, and water is the pure liquid.", "stand_ins": "So it searched again, with a closed-shell element standing in for the centre, for the outer waters of [Ti(H₂O)₆]³⁺, and for the outer waters of [Ti(H₂PO₄)(OH)(H₂O)₄]⁺. DFT relaxed both results with the real element, and the second was taken if it was clearly lower or a new form.", "energies": "Final energies are single points by PySCF, in the def2-TZVPD basis with density fitting, in SMD's continuum of water at 25 °C, with SMD18's radii for Br and I and at least 2 Å for each metal. Elements past Kr have def2's scalar-relativistic core potentials, and there is no other relativity, no spin–orbit coupling and no counterpoise correction. The second continuum is C-PCM, with 1.2 times the van der Waals radii (1.32 Å for H, and at least 2.4 Å for metals) and no surface tensions. The values in a vacuum are on the same structures. There most ions with two or more negative charges don't bind their last electrons, which only the basis holds in. ωB97M-V was repeated in def2-QZVPPD, as a check of the basis. Psi4 repeated ωB97M-V as a second code, with PCMSolver's IEF-PCM on the same spheres, in the median of five tilings. It began from PySCF's orbitals in a small basis, and took from PySCF SMD's surface tensions and any core potentials' integrals. Open shells are unrestricted. Several fillings of the centre's open shell were tried where its levels lie close.", "water": "With outer waters, a water molecule's chemical potential is the step from (H₂O)₁₂ to (H₂O)₁₃, by the means of about 16 searches of each. Without them, it's that of one molecule in the continuum, at 55.34 mol/L.", "properties": "Charges, spins and Wiberg's bond orders are of ωB97M-V's orbitals in SMD, in intrinsic atomic orbitals that are built on the free atoms' Hartree–Fock orbitals. The frontier levels are that calculation's too, where the lowest empty one is often a diffuse state, and the dipole is about the centre of mass.", "tests": "Of 464 species that were searched again with twice the starts, 13 came out over 14 kJ/mol lower with outer waters, which is 2.5 powers of ten in a constant, and 13 as much higher. The largest fall was 25 kJ/mol. Of 925 searches of outer waters on ions that had several, 1 ended over 25 kJ/mol above their middle one, or the lower of two. Such a stray is left out, but wouldn't be noticed in a complex with a ligand, which nearly always has only one. In 189 reactions with no outer waters, ωB97M-V/def2-QZVPPD was 2.9 kJ/mol from the main method on average (4.2% of their free energies' mean size). In 189 reactions with no outer waters, ωB97M-V by Psi4 was 0.9 kJ/mol from the main method on average (1.3% of their free energies' mean size).", "runs": "The runs below include those on rival forms, whose warnings needn't apply to the forms that are used."}, "results": [{"model": "with 12 outer waters", "equation": "[Ti(H₂O)₆]³⁺ + HPO₄²⁻ ⇌ [Ti(H₂PO₄)(OH)(H₂O)₄]⁺ + H₂O", "known_error": "Against 553 binding constants that were measured, or follow from measured constants, ωB97M-V's values with 12 outer waters were 2.5 powers of ten off on average (50% of their mean size), with a mean error of +1.8. The other methods' average misses were: PBE0-D3(BJ) 3.3, r²SCAN-D4 2.9, CCSD(T) 2.5 (on 131). Between like-charged cases that differ only in the ion or the ligand, the 2741 changes were off by 67% of their measured mean size, and 92% of the 1754 of a power of ten or more had the right sign. Within one oxidation state, the 2708 changes were off by 67% of their measured mean size, and 92% of the 1736 of a power of ten or more had the right sign. The check of ωB97M-V, whose marks were 2 powers of ten, 50% and 85%, was missed. For the 270 with a ligand that we class, like this one, as binding by one donor, the mean error was +0.3, with a standard deviation of 1.9. For the 22 with this case's charges, the mean error was +1.6, with a standard deviation of 1.7. For the 30 with this ligand, the mean error was −0.5, with a standard deviation of 2.0. Too few have this ion to give an error for those.", "scatter": "Independent searches of one solute's outer waters scatter by about 6 kJ/mol, which here is a standard deviation of about 1.4 in the value.", "log₁₀ K of binding": {"ωB97M-V": 5.5, "PBE0-D3(BJ)": 5.7, "r²SCAN-D4": 5.9}, "agreement": "The 3 methods agree in sign, and span 0.4, or 7% of ωB97M-V's value. They share the structures and the model of the water, whose errors aren't in that spread."}, {"model": "with no outer waters", "equation": "[Ti(H₂O)₆]³⁺ + HPO₄²⁻ ⇌ [Ti(H₂PO₄)(OH)(H₂O)₄]⁺ + H₂O", "known_error": "Against 553 binding constants that were measured, or follow from measured constants, ωB97M-V's values with no outer waters were 9.3 powers of ten off on average (185% of their mean size), with a mean error of +9.3. The other methods' average misses were: PBE0-D3(BJ) 10.0, r²SCAN-D4 10.1, LC-ωPBE-D3(BJ) 10.4, CCSD(T) 9.1 (on 188). Between like-charged cases that differ only in the ion or the ligand, the 2741 changes were off by 121% of their measured mean size, and 93% of the 1754 of a power of ten or more had the right sign. Within one oxidation state, the 2708 changes were off by 120% of their measured mean size, and 93% of the 1736 of a power of ten or more had the right sign. The check of ωB97M-V, whose marks were 2 powers of ten, 50% and 85%, was missed. For the 270 with a ligand that we class, like this one, as binding by one donor, the mean error was +6.9, with a standard deviation of 5.1. For the 22 with this case's charges, the mean error was +14.4, with a standard deviation of 6.3. For the 30 with this ligand, the mean error was +6.5, with a standard deviation of 3.8. Too few have this ion to give an error for those.", "log₁₀ K of binding": {"ωB97M-V": 25.4, "PBE0-D3(BJ)": 26.4, "r²SCAN-D4": 27.2, "LC-ωPBE-D3(BJ)": 25.1}, "agreement": "The 4 methods agree in sign, and span 2.1, or 8% of ωB97M-V's value. They share the structures and the model of the water, whose errors aren't in that spread.", "in_another_continuum": {"ωB97M-V in C-PCM": 43.5}, "repeats": {"ωB97M-V": 25.36, "ωB97M-V/def2-QZVPPD": 25.03, "ωB97M-V by Psi4": 25.03}}], "free_energy's_parts_kJ_per_mol": {"ωB97M-V energy in a vacuum": -2670.6, "ωB97M-V SMD solvation": 2508.3, "B3LYP-D4 nuclear motion, with spin and symmetry": 17.5, "total with no outer waters": -144.8, "ωB97M-V change to the model with outer waters": 113.5, "total with 12 outer waters": -31.3}, "species": [{"species": "[Ti(H₂O)₆]³⁺", "spin": "doublet", "spins_tried": ["doublet"], "ωB97M-V_⟨S²⟩": 0.751, "coordination_number": 6, "shape": "octahedral", "bonds_to_the_centre": [{"donor": "H₂O", "B3LYP-D4_lengths_Å": [2.049, 2.05, 2.05, 2.051, 2.058, 2.061], "ωB97M-V_bond_orders": [0.42, 0.42, 0.42, 0.42, 0.42, 0.42]}], "ωB97M-V_charges_e": {"Ti": 1.53, "H₂O, on average": 0.25}, "ωB97M-V_spin_on_the_centre": 0.99, "most_positive_proton": {"on": "O", "ωB97M-V_charge_e": 0.458, "B3LYP-D4_bond_length_Å": 0.973}, "ωB97M-V_levels_eV": {"highest filled": -10.042, "lowest empty": -0.329}, "ωB97M-V_dipole_D": 1.3, "ωB97M-V_SMD_solvation_energy_kJ_per_mol": -1933.4, "B3LYP-D4_zero_point_energy_kJ_per_mol": 383.9, "symmetry_number": 24, "searched": {"relaxations by the learned potential": 396, "constitutions ranked by DFT": 10, "forms that DFT began to relax": 12}, "other_forms": [{"form": "[Ti(H₂O)₇]³⁺", "spin": "doublet", "shape": "capped trigonal prismatic", "donors": {"H₂O": 7}, "free_energy_above_it_with_no_outer_waters_kJ_per_mol": {"ωB97M-V": 19.2, "PBE0-D3(BJ)": 24.2, "r²SCAN-D4": 16.5, "LC-ωPBE-D3(BJ)": 26.6}}], "forms_compared_with_outer_waters": {"about": "Each is from its own search, and as DFT left it. Their free energies are by ωB97M-V and the learned potential's vibrations, and are unsure by about 10 kJ/mol. ", "forms": [{"form": "[Ti(H₂O)₆]³⁺", "spin": "doublet", "shape": "octahedral", "donors": {"H₂O": 6}, "free_energy_kJ_per_mol": 0}, {"form": "[Ti(H₂O)₇]³⁺", "spin": "doublet", "shape": "capped trigonal prismatic", "donors": {"H₂O": 7}, "free_energy_kJ_per_mol": 13}]}, "its_clusters_with_outer_waters": [{"hydrogen_bonds_given_to_the_outer_waters": 11, "hydrogen_bonds_taken_from_them": 0, "ωB97M-V_charge_on_them_e": 0.97, "B3LYP-D4_bonds_to_the_centre_Å": {"H₂O": [2.027, 2.053, 2.065, 2.067, 2.072, 2.082]}, "ωB97M-V_chemical_potential_less_that_with_no_outer_waters_kJ_per_mol": -77.7}, {"hydrogen_bonds_given_to_the_outer_waters": 12, "hydrogen_bonds_taken_from_them": 2, "ωB97M-V_charge_on_them_e": 0.96, "B3LYP-D4_bonds_to_the_centre_Å": {"H₂O": [2.046, 2.059, 2.069, 2.07, 2.08, 2.103]}, "ωB97M-V_chemical_potential_less_that_with_no_outer_waters_kJ_per_mol": -73.4}]}, {"species": "HPO₄²⁻", "spin": "singlet", "the_ligands'_movable_protons_are_on": {"phosphoryl O": 1}, "most_positive_proton": {"on": "O", "ωB97M-V_charge_e": 0.405, "B3LYP-D4_bond_length_Å": 0.97}, "ωB97M-V_most_negative_donor's_charge_e": -1.22, "ωB97M-V_levels_eV": {"highest filled": -8.876, "lowest empty": 1.12}, "ωB97M-V_dipole_D": 5.08, "ωB97M-V_SMD_solvation_energy_kJ_per_mol": -1017.7, "B3LYP-D4_zero_point_energy_kJ_per_mol": 65.9, "symmetry_number": 1, "searched": {"relaxations by the learned potential": 176, "constitutions ranked by DFT": 1, "forms that DFT began to relax": 3}, "its_clusters_with_outer_waters": [{"hydrogen_bonds_given_to_the_outer_waters": 1, "hydrogen_bonds_taken_from_them": 10, "ωB97M-V_charge_on_them_e": -0.66, "ωB97M-V_chemical_potential_less_that_with_no_outer_waters_kJ_per_mol": -61.8}, {"hydrogen_bonds_given_to_the_outer_waters": 1, "hydrogen_bonds_taken_from_them": 8, "ωB97M-V_charge_on_them_e": -0.56, "ωB97M-V_chemical_potential_less_that_with_no_outer_waters_kJ_per_mol": -60.8}, {"hydrogen_bonds_given_to_the_outer_waters": 1, "hydrogen_bonds_taken_from_them": 10, "ωB97M-V_charge_on_them_e": -0.68, "ωB97M-V_chemical_potential_less_that_with_no_outer_waters_kJ_per_mol": -68.3}]}, {"species": "[Ti(H₂PO₄)(OH)(H₂O)₄]⁺", "spin": "doublet", "spins_tried": ["doublet"], "ωB97M-V_⟨S²⟩": 0.752, "coordination_number": 6, "shape": "octahedral", "opposite_each_other": ["H₂O and H₂O", "H₂O and OH", "H₂O and phosphoryl O of H₂PO₄"], "bonds_to_the_centre": [{"donor": "phosphoryl O of H₂PO₄", "B3LYP-D4_lengths_Å": [2.051], "ωB97M-V_bond_orders": [0.45]}, {"donor": "OH", "B3LYP-D4_lengths_Å": [1.831], "ωB97M-V_bond_orders": [1.01]}, {"donor": "H₂O", "B3LYP-D4_lengths_Å": [2.108, 2.125, 2.183, 2.202], "ωB97M-V_bond_orders": [0.36, 0.33, 0.29, 0.27]}], "ωB97M-V_charges_e": {"Ti": 1.38, "H₂PO₄": -0.62, "OH": -0.39, "H₂O, on average": 0.16}, "ωB97M-V_spin_on_the_centre": 0.99, "the_ligands'_movable_protons_are_on": {"phosphoryl O": 2}, "most_positive_proton": {"on": "O", "ωB97M-V_charge_e": 0.441, "B3LYP-D4_bond_length_Å": 0.973}, "ωB97M-V_levels_eV": {"highest filled": -8.441, "lowest empty": 0.431}, "ωB97M-V_dipole_D": 17.78, "ωB97M-V_SMD_solvation_energy_kJ_per_mol": -412.0, "B3LYP-D4_zero_point_energy_kJ_per_mol": 391.5, "symmetry_number": 1, "searched": {"relaxations by the learned potential": 220, "constitutions ranked by DFT": 28, "forms that DFT began to relax": 9}, "other_forms": [{"form": "[Ti(H₂PO₄)(OH)(H₂O)₃]⁺", "spin": "doublet", "shape": "square pyramidal", "donors": {"phosphoryl O of H₂PO₄": 1, "OH": 1, "H₂O": 3}, "the_ligands'_movable_protons_are_on": {"phosphoryl O": 2}, "free_energy_above_it_with_no_outer_waters_kJ_per_mol": {"ωB97M-V": 18.5, "PBE0-D3(BJ)": 12.3, "r²SCAN-D4": 15.8, "LC-ωPBE-D3(BJ)": 13.0}}], "B3LYP-D4_harmonic_wavenumbers_cm⁻¹": "46 58 72 75 90 102 108 123 137 157 165 169 185 206 211 219 234 237 246 279 293 314 326 344 372 378 402 407 414 467 473 483 528 535 582 599 669 695 808 842 884 978 1014 1079 1182 1571 1576 1578 1586 3287 3630 3741 3746 3747 3751 3792 3804 3817 3821 3823", "B3LYP-D4_atoms_Å": "Ti 0.000 0.000 0.000; O 1.063 -1.461 0.971; P 0.986 -1.981 2.391; O 0.801 -0.978 3.482; O 2.298 -2.861 2.578; O -0.251 -3.011 2.343; O 1.357 1.056 -0.628; O 0.057 -1.165 -1.846; O -1.588 1.180 -0.777; O -1.663 -1.391 0.386; O -0.305 0.899 1.882; H 2.482 -3.135 3.494; H -0.596 -3.276 3.214; H 1.509 1.526 -1.461; H -0.713 -1.734 -2.010; H 0.199 -0.668 -2.668; H -2.174 0.839 -1.472; H -2.135 1.735 -0.197; H -1.499 -2.092 1.048; H -2.547 -1.035 0.567; H 0.024 0.369 2.655; H -1.162 1.283 2.126", "its_clusters_with_outer_waters": [{"hydrogen_bonds_given_to_the_outer_waters": 8, "hydrogen_bonds_taken_from_them": 3, "ωB97M-V_charge_on_them_e": 0.54, "B3LYP-D4_bonds_to_the_centre_Å": {"phosphoryl O of H₂PO₄": [2.071], "OH": [1.858], "H₂O": [2.088, 2.114, 2.118, 2.255]}, "ωB97M-V_chemical_potential_less_that_with_no_outer_waters_kJ_per_mol": -34.7}], "the_first_cluster's_B3LYP-D4_atoms_Å": "Ti 0.000 0.000 0.000; O 0.932 -1.376 1.235; P 0.492 -1.969 2.561; O -0.137 -1.002 3.530; O 1.739 -2.701 3.172; O -0.570 -3.098 2.147; O 1.474 1.057 -0.401; O 0.330 -1.356 -1.593; O -1.412 1.021 -1.197; O -1.807 -1.298 0.371; O -0.527 1.042 1.731; H 1.668 -2.956 4.162; H -1.246 -3.353 2.852; H 2.034 0.963 -1.186; H 0.231 -2.309 -1.321; H -0.283 -1.221 -2.352; H -1.701 0.522 -1.997; H -2.217 1.433 -0.787; H -1.599 -2.047 0.967; H -2.621 -0.876 0.745; H -0.431 0.498 2.548; H -1.199 1.754 1.908; O -4.156 -0.240 1.302; H -4.059 0.604 0.787; H -4.780 -0.789 0.803; O -1.786 -0.763 -3.239; H -1.917 -0.710 -4.197; H -2.296 -1.545 -2.919; O -2.715 -2.858 -1.748; H -2.526 -2.281 -0.972; H -3.629 -3.159 -1.635; O -5.942 1.168 3.071; H -6.546 0.577 3.545; H -5.416 0.580 2.487; O -2.413 -3.546 3.962; H -3.152 -4.122 3.711; H -2.768 -2.618 3.970; O -3.592 1.787 4.425; H -3.231 0.874 4.368; H -4.503 1.676 4.068; O 1.604 -3.370 5.649; H 1.798 -2.606 6.215; H 0.674 -3.640 5.878; O -2.352 2.903 2.327; H -2.029 3.792 2.537; H -2.812 2.560 3.147; O -3.540 2.073 0.070; H -3.176 2.543 0.864; H -4.164 2.680 -0.356; O -2.849 -0.869 3.808; H -3.252 -0.700 2.933; H -1.871 -0.854 3.660; O -0.195 -3.899 -0.770; H -1.115 -3.845 -1.098; H -0.276 -3.804 0.197; O -0.917 -4.182 6.187; H -1.308 -3.745 6.958; H -1.505 -3.945 5.430"}], "run_times": ["a search by a learned potential (OrbMol-v2, with a cheap continuum), with single points by B3LYP-D4 in C-PCM water in PySCF, 4 runs (3 to 22 atoms): 18 to 247 s each on 8 vCPUs (AMD EPYC).", "relaxation of the likeliest forms by B3LYP-D4 in C-PCM water, in PySCF, 2 runs (22 atoms): 957 to 1,148 s each on 8 vCPUs (AMD EPYC, Intel Xeon).", "a search by a learned potential (OrbMol-v2, with a cheap continuum), with single points and forces by B3LYP-D4 in C-PCM water in PySCF (22 atoms): 231 s on 8 vCPUs (AMD EPYC).", "relaxation of the likeliest forms by B3LYP-D4 in C-PCM water, in PySCF, 2 runs (3 to 6 atoms): 17 to 89 s each on 4 vCPUs (AMD EPYC, Intel Xeon).", "vibrations by B3LYP-D4 in C-PCM water, in PySCF, 2 runs (3 to 6 atoms): 5 to 32 s each on 4 vCPUs (AMD EPYC).", "def2-TZVPD single points in PySCF, in four functionals in SMD water, and in ωB97M-V also in C-PCM and a vacuum, 10 runs (3 to 22 atoms): 11 to 1,196 s each on 4 vCPUs (AMD EPYC, Intel Xeon).", "vibrations by B3LYP-D4 in C-PCM water, in PySCF, 4 runs (19 to 22 atoms): 413 to 1,026 s each on 16 vCPUs (AMD EPYC).", "a search of outer waters by a learned potential (OrbMol-v2, with a cheap continuum), 8 runs (42 to 58 atoms): 477 to 1,541 s each on 32 vCPUs (AMD EPYC, Intel Xeon).", "relaxation with outer waters by B3LYP-D4 in C-PCM water, in PySCF, 11 runs (42 to 58 atoms): 444 to 2,531 s each on 16 vCPUs (AMD EPYC, Intel Xeon).", "a search of outer waters by a learned potential (OrbMol-v2, with a cheap continuum), with a closed-shell stand-in for the centre, 5 runs (55 to 58 atoms): 1,305 to 1,801 s each on 32 vCPUs (AMD EPYC, Intel Xeon).", "def2-TZVPD single points in PySCF, in three functionals in SMD water, 5 runs (42 to 55 atoms): 458 to 2,302 s each on 16 vCPUs (AMD EPYC, Intel Xeon).", "def2-TZVPD single points in PySCF, in three functionals in SMD water, 3 runs (58 atoms): 938 to 1,845 s each on 32 vCPUs (AMD EPYC, Intel Xeon).", "vibrations with outer waters by B3LYP-D4 in C-PCM water, in PySCF, 13 runs (42 to 58 atoms): 1,220 to 2,615 s each on 32 vCPUs (AMD EPYC, Intel Xeon).", "a search by a learned potential (OrbMol-v2, with a cheap continuum), with single points and forces by B3LYP-D4 in C-PCM water in PySCF (25 atoms): 1,049 s on 16 vCPUs (AMD EPYC).", "relaxation of the likeliest forms by B3LYP-D4 in C-PCM water, in PySCF (25 atoms): 1,712 s on 16 vCPUs (AMD EPYC).", "relaxation with outer waters by B3LYP-D4 in C-PCM water, in PySCF, 2 runs (58 atoms): 3,176 to 3,628 s each on 32 vCPUs (Intel Xeon).", "ωB97M-V/def2-QZVPPD single point in SMD water, in PySCF (19 atoms): 315 s on 8 vCPUs (AMD EPYC).", "ωB97M-V/def2-QZVPPD single point in SMD water, in PySCF, 2 runs (3 to 6 atoms): 8 to 30 s each on 4 vCPUs (AMD EPYC).", "ωB97M-V/def2-QZVPPD single point in SMD water, in PySCF (22 atoms): 608 s on 16 vCPUs (Intel Xeon)."]}